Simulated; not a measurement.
{"formula": "CoPt9In2", "space_group": "P4/mmm", "property": "magnetic ground state among collinear orders", "method": {"name": "r²SCAN", "program": "dft", "known_error": "On metals of V to Ni other than oxides and halides in our tests, it told rightly whether a magnet has a net moment or is an antiferromagnet in 82 of 96, made strong magnets' net moments 14% too large on average, and gave moments to 13 of 22 that have no magnetic order. Its competing phases and elements may have used any of our builds. Put on one zero, their energies agreed within 0.13 meV per atom in nine of ten, but about one magnetic run in fifty ended in another state."}, "notes": ["The moments are spins alone, and a site's is that within a sphere whose radius is about 0.4 of its atom's shortest bond.", "A label such as Pt1 counts that element's sites, in the structure's order.", "The values with spin–orbit coupling rest on a further run, with no atom moved and the spins started along c. All the others leave it out.", "The polarisation is averaged over about 0.1 eV.", "Moments that are too large can reverse the polarisation's sign, as they do in iron.", "r²SCAN puts the magnetic metals Cr, Fe and Co too low in energy beside many of their compounds, so one that has been made can seem unstable, most of all where that element is among its competing phases.", "In our tests r²SCAN made most magnetic metals' net moments too large, a few by over half. A weak moment can be several times too large, and even a large one may not be real."], "caution": "Some of these results are doubtful; see the notes after them.", "values": {"magnetic_order": "ferromagnetic", "kind_of_order_is_decided_in_this_method": true, "net_moment_μB_per_formula_unit": 3.38, "magnetisation_T": 0.21, "site_moments_μB": {"Co": 2.36, "Pt1": 0.21, "Pt2": 0.05, "Pt3": 0.07, "Pt4": 0.18}, "spin_polarisation_at_fermi_level_percent": 3, "with_spin_orbit": {"sizes_of_spin_moments_μB": {"Co": 2.37, "Pt": {"from": 0.03, "to": 0.23}}, "net_spin_moment_μB_per_formula_unit": 3.34}, "without_it_on_the_same_k_points": {"sizes_of_spin_moments_μB": {"Co": 2.37, "Pt": {"from": 0.03, "to": 0.19}}, "net_spin_moment_μB_per_formula_unit": 3.23}, "list_of_orders": [{"order": "parallel spins", "energy_meV_per_magnetic_atom": 0}, {"order": "spins opposed in none of the Co–Co pairs at 3.96 Å and all at 11.93 Å", "energy_meV_per_magnetic_atom": 4.2}, {"order": "spins opposed in all of the Co–Co pairs at 3.96 Å and all at 11.93 Å", "energy_meV_per_magnetic_atom": 16.1}, {"order": "spins opposed in all of the Co–Co pairs at 3.96 Å and half at 11.93 Å", "energy_meV_per_magnetic_atom": 20}]}, "structure": {"cell": {"a": 3.964, "c": 11.932}, "sites": [["Co", "1a", 0, 0, 0], ["Pt", "1c", 0.5, 0.5, 0], ["Pt", "2e", 0, 0.5, 0.5], ["Pt", "2h", 0.5, 0.5, 0.329], ["Pt", "4i", 0, 0.5, 0.1564], ["In", "2g", 0, 0, 0.3293]], "relaxed_in": "r²SCAN", "starting_structure": "a calculated one from the Alexandria database"}, "ground_state": {"method": "r²SCAN", "program": "dft", "energy_above_hull_meV_per_atom": 9}, "notes_on_the_results": {"notes": ["By their coarse meshes of k-points, the list's energies can be several meV off.", "This is the lowest state found from eight collinear starts. The list's distances and energies, per Co, are from rougher runs with fewer k-points, on the structure relaxed from parallel spins. With the full k-points, and relaxed only where that promised a gain, the best other state lies 4.7 meV per Co higher. The list leaves out further states, from +28 up."]}}